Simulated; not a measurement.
{"formula": "NiSiF6", "space_group": "R-3", "property": "relaxed structure and formation energy", "method": {"name": "r²SCAN+U (U = 2.4 eV on Ni)", "program": "dft", "known_error": "On oxides and halides with a U in our tests, it missed measured formation enthalpies by 0.03 eV per atom and volumes by 1% on average. Its competing phases and elements may have used any of our builds. Put on one zero, their energies agreed within 0.13 meV per atom in nine of ten, but about one magnetic run in fifty ended in another state."}, "notes": ["A learned potential took the relaxation's first steps, and DFT finished it. No distortion of lower symmetry was looked for, except any that an order of spins or orbitals brings, so the crystal may be unstable against one.", "The hull is built from a list of measured and predicted phases of these elements, in the same method. Most of those were relaxed by a learned potential and then loosely by DFT, which in a few left the potential's cell as it was.", "The energies of the metals with a U, and of O₂, F₂ and Cl₂, each have a shift that is fitted to measured formation enthalpies.", "In our tests on fluorides of Cr and Co, the method favoured the metal's higher valence by about 0.2 eV per metal atom, which bears on the energy above the hull.", "The formation energy is relative to Ni's fitted energy, diamond Si and F₂'s fitted energy.", "Our list of phases has no other structure of this formula, so none was compared.", "In our tests on five chlorides and bromides, the gap in r²SCAN with a U was up to 1.5 eV too narrow. We have tested no fluoride, whose gap may be several eV too narrow.", "r²SCAN+U can choose the wrong magnetic order, or give one to a crystal that really has none."], "caution": "Some of these results are doubtful; see the notes after them.", "values": {"formation_energy_eV_per_atom": -3.014, "energy_above_hull_meV_per_atom": 0, "band_gap_eV": 5.24, "gap_is_direct": true, "least_direct_gap_eV": 5.24, "density_g_per_cm3": 3.86, "volume_Å3_per_atom": 10.78, "magnetic_order": "ferromagnetic", "kind_of_order_is_decided_in_this_method": false, "net_moment_μB_per_formula_unit": 2.0, "dimensions_of_bonding": 3, "is_polar": false, "nearest_neighbours_Å": {"Si–F": 1.69, "Ni–F": 2.01}, "neighbours": {"Ni": "6 F at 2.01 Å [NiF₆ octahedron]", "Si": "6 F at 1.69 Å [SiF₆ octahedron]", "F": "1 Si at 1.69 Å and 1 Ni at 2.01 Å (Si–F–Ni 143°)"}, "shortest_distances_of_other_pairs_Å": {"Ni–Si": 3.51}, "lowest_mixture_of_other_formulas": [{"formula": "SiF4", "space_group": "I-43m", "share_of_atoms": 0.625, "formation_energy_eV_per_atom": -3.397, "structure_is_from": "the Materials Project"}, {"formula": "NiF2", "space_group": "P4_2/mnm", "share_of_atoms": 0.375, "formation_energy_eV_per_atom": -2.309, "structure_is_from": "the Materials Project"}], "energy_above_that_mixture_meV_per_atom": -25}, "structure": {"cell": {"a": 4.828, "c": 12.817}, "sites": [["Ni", "3a", 0, 0, 0], ["Si", "3b", 0, 0, 0.5], ["F", "18f", 0.0329, 0.397, 0.2428]], "relaxed_in": "r²SCAN+U (U = 2.4 eV on Ni)", "before_relaxation": {"source": "a calculated one from the Alexandria database", "space_group": "R-3", "cell": {"a": 4.941, "c": 12.936}, "sites": [["Ni", "3a", 0, 0, 0], ["Si", "3b", 0, 0, 0.5], ["F", "18f", 0.0318, 0.4061, 0.243]]}}, "notes_on_the_results": {"notes": ["Another state ties with parallel spins, which are shown by convention.", "The lowest orders that were compared lie within 1 meV per magnetic atom of each other, so in this method the crystal would order only below about 10 K, if at all, unless other pairs of spins couple more strongly.", "Through its 6 F, Ni shares corners with 6 Si. Through its 6 F, Si shares corners with 6 Ni.", "The relaxed crystal is itself among the listed phases, one built by analogy with a form of NiSnF₆.", "The magnetic order is undecided, since the lowest states are too close to rank with confidence.", "The gap depends on the order: in r²SCAN+U and on the same k-points, another state, with opposed spins and no net moment, has a gap that is 0.18 eV wider.", "Occupations of the d shells' natural orbitals, out of 1 for each spin, with U = 2.4 eV on Ni: Ni, majority 1.00 × 5 and minority 1.00 × 3, 0.08 × 2.", "The band gap is direct, at the zone-boundary point k = (0, 0.5, 1). Both edges of the gap belong to the minority spin. Here k is in the reciprocal axes of the conventional cell."]}, "run_times": {"relaxation_and_ground_state": ["The learned potential PET-OMat, first guess at the structure, which DFT may not use (8 atoms): 19 s on 4 vCPUs (AMD EPYC).", "r²SCAN+U single point, 7 runs: from 4 s (8 atoms, 100 k-points, light settings) to 10 s (8 atoms, 8×8×8 k-mesh, spin-polarised) on 4 vCPUs (AMD EPYC), summing to 45 s.", "r²SCAN+U single point, 3 runs (16 atoms, spin-polarised): from 7 s (64 k-points, light settings) to 9 s (256 k-points) on 16 vCPUs (AMD EPYC), summing to 24 s.", "r²SCAN+U relaxation (8 atoms, 100 k-points, spin-polarised, 7 steps): 9 s on 4 vCPUs (AMD EPYC).", "r²SCAN+U single point with band energies, 2 runs (8 atoms, 8×8×8 k-mesh, spin-polarised): 7 s (bands at 45 k-points) and 8 s (bands at 145 k-points) on 16 vCPUs (AMD EPYC).", "r²SCAN+U single point with band energies (8 atoms, 8×8×8 k-mesh, bands at 24 k-points, spin-polarised): 15 s on 4 vCPUs (AMD EPYC).", "Together these used 16 vCPU-minutes."]}}